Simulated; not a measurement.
{"formula": "MgMn4O8", "space_group": "C2/m", "property": "electric field gradients and quadrupole couplings", "method": {"name": "r²SCAN+U (U = 1.7 eV on Mn)", "program": "dft", "known_error": "In our tests on 74 crystals, none a known magnet or with a U, 83 quadrupole couplings lay typically 10% from the measured ones, but small ones can be far off, and in four salts with nearly degenerate d orbitals Fe's Mössbauer splittings were mostly 1.6 to 3 times too large."}, "notes": ["The gradients are for atoms at rest. Vzz is the tensor's principal value of largest size. A coupling is the size of eQVzz/h, for the isotope's tabulated quadrupole moment Q (Stone, IAEA, INDC(NDS)-0833, 2021). A site's number counts its element's sites in the structure's order.", "The gradients are those of the magnetic state, whose order, uneven filling of the orbitals or slight distortion can give a site a gradient or an asymmetry that the structure's symmetry forbids. Where it makes a site's atoms differ, the largest is given. An NQR line leaves out the hyperfine field of that order, which would split it.", "The remaining notes are on the crystal's structure and ground state.", "In our tests on oxides, the gap in r²SCAN with a U missed measured ones by 0.5 eV on average, and was about as often too wide as too narrow.", "r²SCAN+U can choose the wrong magnetic order, or give one to a crystal that really has none."], "caution": "The crystal's structure or ground state is in some doubt; see the notes after the results.", "structure": {"cell": {"a": 9.758, "b": 5.597, "c": 6.263, "beta": 128.46}, "sites": [["Mg", "2a", 0, 0, 0], ["Mn", "4f", 0.25, 0.25, 0.5], ["Mn", "4i", 0.3137, 0, 0.0682], ["O", "4i", 0.0904, 0, 0.3779], ["O", "4i", 0.4149, 0, 0.6358], ["O", "8j", 0.2045, 0.2359, 0.1483]], "relaxed_in": "r²SCAN+U (U = 1.7 eV on Mn)", "starting_structure": "a calculated one from the Materials Project"}, "values": {"sites": {"Mg": {"Vzz_1e21_V_per_m2": -2.68, "asymmetry": 0.36, "isotope": "25Mg", "quadrupole_coupling_size_MHz": 12.9, "highest_NQR_line_MHz": 3.77}, "Mn1": {"Vzz_1e21_V_per_m2": 6.42, "asymmetry": 0.72, "Vzz_axis": "towards a neighbouring O", "isotope": "55Mn", "quadrupole_coupling_size_MHz": 51.2, "highest_NQR_line_MHz": 14.2}, "Mn2": {"Vzz_1e21_V_per_m2": -5.08, "asymmetry": 0.53, "Vzz_axis": "towards a neighbouring O", "isotope": "55Mn", "quadrupole_coupling_size_MHz": 40.5, "highest_NQR_line_MHz": 11.6}, "O1": {"Vzz_1e21_V_per_m2": -7.44, "asymmetry": 0.33, "isotope": "17O", "quadrupole_coupling_size_MHz": 4.61, "highest_NQR_line_MHz": 1.35}, "O2": {"Vzz_1e21_V_per_m2": -8.08, "asymmetry": 0.04, "isotope": "17O", "quadrupole_coupling_size_MHz": 5.0, "highest_NQR_line_MHz": 1.5}, "O3": {"Vzz_1e21_V_per_m2": -6.57, "asymmetry": 0.63, "isotope": "17O", "quadrupole_coupling_size_MHz": 4.07, "highest_NQR_line_MHz": 1.14}}}, "ground_state": {"method": "r²SCAN+U", "program": "dft", "energy_above_hull_meV_per_atom": 64, "magnetic_order": "antiferromagnetic"}, "notes_on_the_results": {"notes": ["By Löwdin's projections, Mn1's d orbitals hold 4.98 electrons, and dxy + dx²−y² − (dxz + dyz)/2 − dz² is +0.07, with z along the axis of Vzz; Mn2's d orbitals hold 5.02 electrons, and dxy + dx²−y² − (dxz + dyz)/2 − dz² is −0.41, with z along the axis of Vzz. These counts move charge from anions to cations, so they compare only between sites with like neighbours, and to about 0.03 electron. A positive imbalance makes Vzz more positive, but uneven p orbitals, which aren't counted, often outweigh it.", "The remaining notes are on the crystal's structure and ground state.", "Another structure of this formula, one from the Materials Project in space group R-3m, lies 13 meV per atom below the crystal.", "The electrons with a U may settle in several states, and this is the lowest that a search found in this cell."]}, "run_times": {"this_property": ["r²SCAN+U single point with electric field gradients (26 atoms, 147 k-points, spin-polarised): 70 s on 16 vCPUs (Intel Xeon).", "r²SCAN+U single point (26 atoms, 147 k-points, spin-polarised): 82 s on 16 vCPUs (Intel Xeon).", "Together these used 41 vCPU-minutes."]}}